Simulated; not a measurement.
{"formula": "Fe4As3", "space_group": "C2/m", "property": "orbital make-up of the electronic states", "method": {"name": "r²SCAN, with Löwdin's projections of the states", "program": "our DFT code", "known_error": "In our tests on 61 crystals, our DFT code and VASP agreed within 0.05 eV on a centre and 1 point on a share nine times in ten, but another choice of orbitals often changes a share by 10 to 60% of itself, and typically moves a centre by 0.1 eV, or by 0.3 for an early metal's d and 0.7 for a metal's p."}, "notes": ["Our DFT code projects the states on free atoms' orbitals, made orthogonal by Löwdin's method, and our own script averages over energy, so counts and shares are approximate.", "A shell's centre is the mean energy of the middle 80% of its filled states, over all its element's atoms, and its marks are the means around their 10% and 90% points. Its count includes its share of the bonds, so a formally empty shell has one too.", "Energies are from the Fermi level, and states are counted down to −12 eV, or −17 for As 4s and As 4p. A shell may have gaps between its marks, so its centre is a mean and needn't be a level. Weight in a distant band can pull a mark far out, and the centre too.", "Densities of states are of both spins, and are converged to about 5%, except beside narrow peaks and in dips. Those at the Fermi level are averaged over about 0.1 eV, so beside a steep edge they take in its tail.", "The rest of the states lies in shells that aren't named, such as most elements' outer s, or in no orbital, as between the atoms. Most metals' empty p shells aren't projected on, so their neighbours' counts and shares take in part of that weight.", "The remaining notes are on the crystal's structure and ground state.", "r²SCAN puts the magnetic metals Cr, Fe and Co too low in energy beside many of their compounds, so one that has been made can seem unstable, most of all where that element is among its competing phases.", "r²SCAN can give a metal moments that are too large, or that the real one lacks, and can choose the wrong order."], "values": {"filled_shells": {"Fe 3d": {"electrons_per_atom": 6.7, "centre_eV": -2.98, "lower_mark_eV": -5.1, "upper_mark_eV": -0.9}, "As 4s": {"electrons_per_atom": 1.7, "centre_eV": -11.93, "lower_mark_eV": -13.4, "upper_mark_eV": -7.0}, "As 4p": {"electrons_per_atom": 3.8, "centre_eV": -4.3, "lower_mark_eV": -6.7, "upper_mark_eV": -1.3}}, "states_at_the_fermi_level_per_eV_per_atom": 0.58, "mean_states_per_eV_per_atom_in_ranges_from_the_fermi_level": {"−1.5 to 0 eV": 0.7, "−0.3 to 0 eV": 0.52, "0 to 0.3 eV": 0.65, "0 to 1.5 eV": 0.88}, "shares_at_the_fermi_level_percent": {"Fe 3d": 74, "As 4p": 17, "As 4s": 3, "the rest": 6}, "states_at_the_fermi_level_per_eV_per_atom_of_its_element": {"Fe 3d": 0.75, "As 4s": 0.044, "As 4p": 0.24}}, "structure": {"cell": {"a": 12.184, "b": 3.545, "c": 9.808, "beta": 106.98}, "sites": [["Fe", "2a", 0, 0, 0], ["Fe", "2c", 0, 0, 0.5], ["Fe", "4i", 0.2113, 0, 0.149], ["Fe", "4i", 0.3678, 0, 0.5517], ["Fe", "4i", 0.4235, 0, 0.2942], ["As", "4i", 0.0557, 0, 0.2637], ["As", "4i", 0.2057, 0, 0.6574], ["As", "4i", 0.3658, 0, 0.0306]], "relaxed_in": "r²SCAN", "starting_structure": "a guess, made by putting other elements into another crystal's structure, and relaxing or resizing it with learned potentials"}, "ground_state": {"method": "r²SCAN", "program": "our DFT code", "energy_above_hull_meV_per_atom": 64, "magnetic_order": "antiferromagnetic"}, "notes_on_the_results": {"notes": ["Within 1.5 eV of the Fermi level the density of states, per eV and atom and averaged over about 0.1 eV, is highest (1.05) at the lower end of that range. Within 1.5 eV of the Fermi level it is lowest (0.50) at −0.15 eV."]}, "run_times": {"this_property": ["Our DFT code, r²SCAN single point with density of states (28 atoms, 120 k-points, 798-point k-mesh for the density of states, spin-polarised): 11 min on 16 vCPUs (Intel Xeon)."]}}